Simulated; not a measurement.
{"formula": "Ba6Bi2Te3O18", "space_group": "Immm", "property": "band gap", "method": {"name": "HSE06, without phonons or spin–orbit coupling, but for the values that name the coupling", "program": "dft", "known_error": "In our tests on 56 compounds of Tl, Pb or Bi, HSE06 without spin–orbit coupling missed the measured gap by 0.5 eV on average, and was usually too wide."}, "notes": ["Whether the gap is direct is left open, since the calculated cell is nearly 3 copies of a smaller one, whose bands it folds together.", "The change that spin–orbit coupling makes to the gap is from HSE06 made self-consistent with it.", "In our tests on 16 gaps under 4 eV, HSE06 with the coupling was 0.2 eV narrower than measured on average, and it can be 1 eV narrower in an ionic crystal."], "structure": {"cell": {"a": 6.003, "b": 8.519, "c": 18.053}, "sites": [["Ba", "4g", 0, 0.2776, 0], ["Ba", "8l", 0, 0.2329, 0.3467], ["Bi", "4i", 0, 0, 0.1664], ["Te", "2b", 0, 0.5, 0.5], ["Te", "4j", 0.5, 0, 0.3314], ["O", "4h", 0, 0.278, 0.5], ["O", "8l", 0, 0.2699, 0.1685], ["O", "8m", 0.2699, 0, 0.0771], ["O", "8m", 0.2713, 0, 0.2555], ["O", "8m", 0.275, 0, 0.4058]], "relaxed_in": "r²SCAN", "starting_structure": "a calculated one from the Materials Project"}, "values": {"band_gap_eV": 3.15, "gap_type": null, "least_direct_gap_eV": null, "band_gap_with_spin_orbit_eV": 2.83}, "ground_state": {"method": "r²SCAN", "program": "dft", "energy_above_hull_meV_per_atom": 0, "band_gap_eV": 2.6, "band_gap_with_spin_orbit_eV": 2.3, "magnetic_order": "none"}, "run_times": {"this_property": ["HSE06 single point with band energies, 2 runs (29 atoms): 28 s (9 k-points, bands at 2 k-points) and 75 s (32 k-points, bands at 6 k-points) on 16 vCPUs (AMD EPYC).", "HSE06+SOC single point with band energies (29 atoms, 9 k-points, bands at 2 k-points): 1.9 min on 32 vCPUs (AMD EPYC).", "Together these used 89 vCPU-minutes."]}}